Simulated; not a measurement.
{"formula": "CaRh2", "space_group": "Fd-3m", "property": "phonon-limited electrical resistivity", "method": {"name": "Harmonic phonons and their coupling to the electrons by linear response in r²SCAN, without spin–orbit coupling, and then the Boltzmann equation, whose result our own script scales to the converged plasma energy", "program": "dft", "known_error": "In our tests it gave 0.35 to 1.6 times the measured resistivities of 37 compounds, and typically 0.85 times."}, "notes": ["The mesh of phonons stands for a supercell 13 Å wide. The electrons' smearing of 0.4 eV, with which the phonons were calculated, can hide a weak charge-density wave. For the sums over the Fermi surface, the phonons and their coupling were interpolated onto a much denser mesh.", "In our tests on 20 superconductors, λ in r²SCAN was typically 1.5 times the value inferred from experiment.", "The remaining notes are on the crystal's structure and ground state.", "A real form can lie above another if it is made at high pressure or temperature. DFT can also misrank two forms, as r²SCAN puts rutile above anatase, and hcp Co above bcc."], "caution": "Some of these results are doubtful; see the notes after them.", "structure": {"origin_choice": 2, "cell": {"a": 7.502}, "sites": [["Ca", "8a", 0.125, 0.125, 0.125], ["Rh", "16d", 0.5, 0.5, 0.5]], "relaxed_in": "r²SCAN", "starting_structure": "a calculated one from the Materials Project"}, "values": {"resistivity_300K_microohm_cm": 75, "resistivity_rise_300K_percent_per_K": 0.35, "resistivity_77K_microohm_cm": 15, "resistivity_of_8nm_wire_along_best_of_three_axes_300K_microohm_cm": 91, "current_weighted_mean_free_path_300K_nm": 2.1, "drude_lifetime_300K_fs": 2.8, "electronic_thermal_conductivity_by_wiedemann_franz_300K_W_per_m_K": 9.8, "plasma_energy_eV": 4.8, "root_mean_square_fermi_speed_1e6_m_per_s": 0.36, "states_of_both_spins_at_fermi_level_per_eV_per_atom": 1.21, "electron_phonon_coupling_lambda": 1.76, "transport_electron_phonon_coupling": 1.64, "phonon_energy_below_which_half_of_the_transport_coupling_lies_meV": 11, "phonon_energy_below_which_half_of_the_resistivity_at_77K_lies_meV": 10}, "measured": ["Measured: electron–phonon coupling constant 0.63 (polycrystal, by McMillan's formula, McMillan equation)."], "ground_state": {"method": "r²SCAN", "program": "dft", "energy_above_hull_meV_per_atom": 7, "magnetic_order": "none"}, "notes_on_the_results": {"notes": ["The density of states is averaged over much less than 0.1 eV, and a mean over that range differs from it.", "In μΩ cm, the resistivity is 1207 times the transport coupling, λ_tr, over the square of the plasma energy in eV, times 0.98 for how fully 300 K excites the phonons, and times 0.89 for the rest: the current favours the states that scatter least, and the bands change within kT of the Fermi level. The rise with temperature and the value at 77 K are by Ziman's formula, which at 77 K lay 10 to 80% above the full Boltzmann equation in our tests.", "The mean free path is so short that a real crystal's resistivity would begin to saturate, below the value given. The wire is a square one along an edge of the cubic cell, whose walls scatter every electron diffusely. Wires in other directions may differ: in our two tests on cubic metals, they gave up to 7% more in NiAl, and about twice as much in ReO₃.", "The mean free path isn't scaled to the converged plasma energy, and its convergence with the mesh for the Fermi surface wasn't checked. With an eighth of the points on the mesh for the Fermi surface, the resistivity comes out 5% lower, and the wire's differs by 3%. That is usually mostly the coarser mesh's own error, and no error bar. The full mesh's density of states is within 3% of the converged one. The phonons' own mesh wasn't refined. At q = (0.5, 0.5, 0.5) in the reciprocal axes of the cell that is given, where a distortion would double the primitive cell, the phonons are merely interpolated, so an instability there could be missed.", "Its λ is over 1.3, and one so large is often overstated. In our test, three compounds with one got about two to four times the λ that measurements give. The resistivity rises with λ. Spin fluctuations are left out, and if they are strong here they would add to the resistivity.", "The remaining notes are on the crystal's structure and ground state.", "The crystal lies 7 meV per atom above another structure of this formula, one built by analogy with a form of Ca₂RhAl₃, in space group P6_3/mmc."]}, "run_times": {"this_property": ["r²SCAN single point, 2 runs (6 atoms): 4 s (5×5×5 k-mesh) and 7 s (1,024 k-points) on 4 vCPUs (AMD EPYC).", "r²SCAN relaxation (6 atoms, 7×7×7 k-mesh, 2 steps): 6 s on 4 vCPUs (AMD EPYC).", "r²SCAN DFPT electron–phonon coupling with its ground state, Boltzmann resistivity and Eliashberg equations (6 atoms, 432 k-points, 16-point q-mesh, 8,192-point fine k- and q-mesh): 19 min on 16 vCPUs (AMD EPYC).", "Together these used 5.2 vCPU-hours."]}}